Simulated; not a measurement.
{"material": "Pm-3m CuAu₃(111) on P6₃/mmc Ho(0001)", "family": "joints between two conductors", "design": {"substrate": "Ho", "film": "CuAu3", "fit": 1}, "method": "One abrupt interface between two stoichiometric slabs in vacuum, at 0 K, with the film strained to the substrate. Indices are on the axes of each space group's standard setting. Each crystal was relaxed beforehand in r²SCAN+rVV10 in VASP. The learned potential PET-MAD ranked its faces and endings, and with D3 chose the arrangement, and but for magnetic metals and some other magnets set the film's thinning and inner displacements and each slab's far face, which DFT holds as they are. r²SCAN+rVV10 in our DFT code (PAW, 480 eV, dipole correction) relaxed up to 6 Å on each side of the interface, and the same atoms of each slab alone, for up to three pairs of endings. The values are those of the pair with the highest work of separation less the cost of its two cuts, which is the potential's less what the bare slabs gain in DFT.", "check_against_measurements": {"summary": "The works were compared with published values for 30 pairs. The 6 pairs of solid elements, whose values rest on estimated surface energies, were 0.27 J/m² off (root mean square), but the 24 of a metal on a carbide, nitride or boride, mostly measured as liquid drops and then raised by 28% (the median by which the solid metals' calculated surface energies exceed their liquids' measured surface tensions), were 1.3 J/m² too high on average, and their differences hardly beat predicting none (1.15 against 1.26 J/m²). The work functions of 41 faces, nearly all of elements, were 0.31 eV off, and 0.11 eV too low on average. Works between other compounds, and the distance, are unchecked. About a fifth of the library was added after this comparison: most of its magnets, ordered alloys and semimetals, every crystal of over 24 atoms, and those with Pr, Nd or a noble gas.", "properties": {"work of separation": {"bar": "missed, with an error in a change of 1.18 J/m², against a bar of 0.45 and 1.44 for predicting no change", "least_change_taken_as_resolved": "1.45 J/m²"}, "contact potential": {"bar": "missed, with an error in a change of 0.41 eV, against a bar of 0.30 and 0.82 for predicting no change", "least_change_taken_as_resolved": "0.45 eV"}}}, "known_limit": "Where our DFT code holds a lanthanide's 4f shell in the core, it uses pslibrary's PAW files with an added f projector. That projector was set by agreement with VASP, so a repeat in VASP isn't wholly independent.", "warnings": ["The 4f electrons of Ho are held in the core, as for a trivalent atom, by pslibrary's PAW files with an added f projector that was set by agreement with VASP.", "Nothing tests how far the two crystals would react in time, or whether this interface could be grown. Other faces, endings or oxygen contents can give very different values."], "substrate": {"formula": "Ho", "space_group": "P6_3/mmc", "lattice_lengths_A": [3.595, 3.595, 5.544], "face": "(0001)", "cells_in_the_ending": 1, "outer_planes_before_relaxing": "Ho, Ho at 2.8 Å", "bare_work_function_eV": 3.36}, "film": {"formula": "CuAu3", "space_group": "Pm-3m", "lattice_lengths_A": [3.999, 3.999, 3.999], "face": "(111)", "cells_in_the_ending": 1, "outer_planes_before_relaxing": "CuAu₃, CuAu₃ at 2.3 Å", "on_the_relaxed_bare_face": "each element's outermost atom lies at a depth of 0.0 Å for Au and 0.2 Å for Cu", "note": "The lattice lengths are the unstrained crystal's, and the bare levels the strained film's.", "bare_work_function_eV": 5.28}, "fit": "3 cells of CuAu₃(111) on 7 of Ho(0001), with [11-2] along [5-4-10], in 78.3 Å² and 95 atoms; the film is strained by −2.9% and −2.9% in the plane and +3.5% along its normal", "values": {"work_of_separation_J_per_m2": 3.36, "shortest_distance_across_A": 2.8, "contact_potential_eV": 1.92}, "standard_errors": {}, "definitions": {"work_of_separation_J_per_m2": "The energy to part the interface into two relaxed slabs, with the film still strained.", "shortest_distance_across_A": "The shortest distance between an atom of the substrate and one of the film.", "contact_potential_eV": "The film's work function less the substrate's, on the bare faces that join."}, "search": ["the learned potential PET-MAD, with D3's dispersion, relaxed 32 placings, and has a work of separation of 3.24 J/m² for this one", "Ho ends, before relaxing and in one cell of its face, in Ho, Ho at 2.8 Å", "CuAu₃ ends, before relaxing and in one cell of its face, in CuAu₃, CuAu₃ at 2.3 Å", "the potential has no spin, and was given Y in place of Ho"], "other_endings": [], "bonding": "shortest distance across 2.80 Å (Au–Ho, the film's atom first); contacts within 1.17 times their covalent radii and 0.7 Å of both atoms' shortest: Au–Ho 26.8 per nm² at 2.80–3.43 Å, Cu–Ho 6.4 per nm² at 2.92–3.43 Å", "structure": {"cell_A": [[-1.797, 9.339, 0.0], [-7.189, -6.226, 0.0], [0.0, 0.0, 38.4]], "symbols": "Ho Ho Ho Ho Ho Ho Ho Ho Ho Ho Ho Ho Ho Ho Ho Ho Ho Ho Ho Ho Ho Ho Ho Ho Ho Ho Ho Ho Ho Ho Ho Ho Ho Ho Ho Cu Au Au Au Cu Au Au Au Cu Au Au Au Cu Au Au Au Cu Au Au Au Cu Au Au Au Cu Au Au Au Cu Au Au Au Cu Au Au Au Cu Au Au Au Cu Au Au Au Cu Au Au Au Cu Au Au Au Cu Au Au Au Cu Au Au Au", "substrate_atoms": 35, "positions_from_the_learned_potential_A": [[-3.59, -2.09, 7.38], [-5.39, -1.04, 10.13], [-3.59, -2.08, 13.01], [-5.4, -1.03, 15.9], [-3.57, -2.11, 18.77], [-5.39, 1.02, 7.38], [-7.19, 2.07, 10.13], [-5.39, 1.04, 13.01], [-7.17, 2.1, 15.91], [-5.36, 1.1, 18.77], [-1.8, 1.02, 7.38], [-3.59, 2.07, 10.13], [-1.8, 1.04, 13.01], [-3.59, 2.05, 15.85], [-1.88, 1.03, 18.8], [-3.59, 4.14, 7.38], [-5.39, 5.19, 10.13], [-3.59, 4.15, 13.01], [-5.43, 5.21, 15.86], [-3.59, 4.16, 18.55], [-7.19, 4.14, 7.38], [-7.19, -4.15, 10.13], [-7.19, 4.15, 13.01], [-7.2, -4.14, 15.94], [-7.16, 4.2, 18.83], [-7.19, -2.09, 7.38], [-1.8, 5.19, 10.13], [-7.19, -2.08, 13.01], [-1.76, 5.21, 15.84], [-7.24, -2.06, 18.81], [-1.8, 7.25, 7.38], [-1.8, -1.04, 10.13], [-1.8, 7.26, 13.01], [-1.79, -1.05, 15.91], [-1.76, 7.2, 18.74], [-4.76, -4.06, 30.8], [-1.17, -0.96, 31.02], [-7.45, 2.68, 31.02], [-7.46, -4.57, 31.02], [-7.76, -3.02, 28.56], [-5.97, -5.1, 28.53], [-1.46, 0.6, 28.53], [-5.06, -2.5, 28.53], [-7.16, -6.14, 26.14], [-3.56, -3.03, 26.14], [-6.26, -3.55, 26.14], [-6.26, 3.72, 26.14], [-4.74, -4.04, 23.84], [-1.16, -1.0, 23.84], [-7.44, 2.66, 23.85], [-7.48, -4.57, 23.88], [-0.71, 3.1, 21.47], [-5.96, -5.04, 21.6], [-5.07, 4.91, 20.95], [-5.33, -2.53, 21.05], [-8.36, 0.09, 30.8], [-4.77, 3.19, 31.02], [-2.05, 3.72, 31.02], [-3.87, 5.8, 31.02], [-2.37, -1.99, 28.56], [-2.37, 5.27, 28.53], [-5.06, 4.75, 28.53], [-8.66, 1.65, 28.53], [-3.56, 4.24, 26.14], [-7.16, 1.12, 26.14], [-2.67, 6.83, 26.14], [-8.06, -1.47, 26.14], [-8.35, 0.07, 23.76], [-4.74, 3.2, 23.62], [-2.09, 3.75, 23.65], [-3.88, 5.77, 23.61], [-3.97, 7.29, 21.41], [-2.24, 5.2, 20.96], [-6.76, -0.19, 21.04], [-8.61, 1.69, 21.45], [-2.96, 1.13, 30.8], [-6.56, -2.0, 31.02], [-3.85, -1.47, 31.02], [-5.67, 0.61, 31.02], [-5.96, 2.16, 28.56], [-4.17, 0.08, 28.53], [-6.85, -0.43, 28.53], [-3.27, 2.69, 28.53], [-5.36, -0.95, 26.14], [-1.77, 2.16, 26.14], [-4.46, 1.64, 26.14], [-2.67, -0.43, 26.14], [-2.99, 1.13, 23.82], [-6.58, -1.95, 23.66], [-3.88, -1.5, 23.63], [-5.61, 0.6, 23.63], [-5.98, 2.34, 21.4], [-3.98, -0.15, 21.0], [-1.48, 0.6, 21.57], [-3.39, 2.58, 20.97]], "relaxed_positions_A": [[-3.59, -2.09, 7.38], [-5.39, -1.04, 10.13], [-3.59, -2.08, 13.01], [-5.4, -1.02, 15.79], [-3.58, -2.11, 18.67], [-5.39, 1.02, 7.38], [-7.19, 2.07, 10.13], [-5.39, 1.04, 13.01], [-7.19, 2.1, 15.83], [-5.38, 1.1, 18.67], [-1.8, 1.02, 7.38], [-3.59, 2.07, 10.13], [-1.8, 1.04, 13.01], [-3.6, 2.06, 15.73], [-1.89, 1.05, 18.66], [-3.59, 4.14, 7.38], [-5.39, 5.19, 10.13], [-3.59, 4.15, 13.01], [-5.43, 5.21, 15.74], [-3.6, 4.17, 18.41], [-7.19, 4.14, 7.38], [-7.19, -4.15, 10.13], [-7.19, 4.15, 13.01], [-7.22, -4.15, 15.86], [-7.18, 4.17, 18.7], [-7.19, -2.09, 7.38], [-1.8, 5.19, 10.13], [-7.19, -2.08, 13.01], [-1.78, 5.2, 15.72], [-7.24, -2.07, 18.69], [-1.8, 7.25, 7.38], [-1.8, -1.04, 10.13], [-1.8, 7.26, 13.01], [-1.81, -1.05, 15.83], [-1.78, 7.2, 18.62], [-4.72, -4.09, 30.66], [-1.14, -0.98, 30.88], [-7.41, 2.66, 30.88], [-7.43, -4.6, 30.88], [-7.72, -3.05, 28.41], [-5.93, -5.13, 28.39], [-1.43, 0.58, 28.39], [-5.03, -2.53, 28.39], [-7.12, -6.16, 26.0], [-3.53, -3.05, 26.0], [-6.22, -3.57, 26.0], [-6.22, 3.69, 26.0], [-4.72, -4.05, 23.69], [-1.14, -1.01, 23.7], [-7.42, 2.66, 23.71], [-7.47, -4.59, 23.74], [-0.75, 3.08, 21.32], [-5.98, -5.04, 21.44], [-5.08, 4.92, 20.8], [-5.36, -2.53, 20.9], [-8.32, 0.06, 30.66], [-4.73, 3.17, 30.88], [-2.02, 3.69, 30.88], [-3.83, 5.78, 30.88], [-2.33, -2.01, 28.41], [-2.34, 5.25, 28.39], [-5.02, 4.73, 28.39], [-8.62, 1.62, 28.39], [-3.53, 4.21, 26.0], [-7.12, 1.1, 26.0], [-2.63, 6.81, 26.0], [-8.02, -1.49, 26.0], [-8.33, 0.05, 23.63], [-4.72, 3.18, 23.49], [-2.07, 3.73, 23.52], [-3.86, 5.75, 23.47], [-3.95, 7.28, 21.27], [-2.25, 5.2, 20.8], [-6.77, -0.2, 20.89], [-8.59, 1.7, 21.3], [-2.93, 1.1, 30.66], [-6.53, -2.02, 30.88], [-3.81, -1.49, 30.88], [-5.63, 0.59, 30.88], [-5.93, 2.14, 28.41], [-4.13, 0.06, 28.39], [-6.82, -0.46, 28.39], [-3.23, 2.66, 28.39], [-5.32, -0.97, 26.0], [-1.73, 2.14, 26.0], [-4.43, 1.62, 26.0], [-2.63, -0.46, 26.0], [-2.98, 1.12, 23.69], [-6.55, -1.98, 23.52], [-3.86, -1.5, 23.5], [-5.61, 0.58, 23.49], [-5.99, 2.36, 21.28], [-3.99, -0.17, 20.86], [-1.48, 0.58, 21.4], [-3.41, 2.57, 20.84]], "largest_force_eV_per_A": 0.027}, "run_times": ["structure search with the learned potential PET-MAD and D3 (95 atoms): 120 s on 16 vCPUs (AMD EPYC).", "r²SCAN+rVV10 relaxation of a slab in our DFT code, 3 runs (35 to 95 atoms): 48 to 440 s each on 16 vCPUs (AMD EPYC, Intel Xeon).", "r²SCAN+rVV10 single point of a slab in our DFT code, 3 runs (35 to 95 atoms): 77 to 525 s each on 16 vCPUs (Intel Xeon)."]}